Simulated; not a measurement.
{"formula": "Rb2Ag2ZrSe4", "space_group": "C222", "property": "Bader charges", "method": {"name": "r²SCAN+rVV10, with Bader's analysis of the density", "program": "our DFT code", "known_error": "In our tests on over 100 crystals, our DFT code's and VASP's mean charges of an element differed by 0.01 e in the median, and by about 0.3 e at most, in perchlorates, where our DFT code's match a calculation with all the electrons."}, "notes": ["A Bader charge is not an oxidation state: in a salt it's usually smaller, and in an alloy it also counts how the atoms share the space.", "Our own script averages the atoms' charges, and gives any maximum of the density on a bond between two like atoms of a non-metal or metalloid to those atoms.", "The remaining notes are on the crystal's structure and ground state.", "r²SCAN+rVV10 puts Cu's and Ag's filled d levels too high, so such a compound's gap is typically 0.6 to 1.1 eV too narrow, and can close."], "values": {"mean_charges_e": {"Rb": 0.82, "Ag": 0.18, "Zr": 1.85, "Se": -0.96}, "mean_basin_volumes_Å3": {"Rb": 28.9, "Ag": 23.3, "Zr": 14.9, "Se": 36.4}}, "structure": {"cell": {"a": 6.198, "b": 13.834, "c": 6.181}, "sites": [["Rb", "4k", 0.25, 0.25, 0.2655], ["Ag", "2a", 0, 0, 0], ["Ag", "2c", 0.5, 0, 0.5], ["Zr", "2b", 0, 0.5, 0], ["Se", "8l", 0.2344, 0.3899, 0.7665]], "relaxed_in": "r²SCAN+rVV10", "starting_structure": "a calculated one, made by putting other elements into a structure from the Materials Project or the Crystallography Open Database and relaxing it with the learned potential PET-OMat"}, "ground_state": {"method": "r²SCAN+rVV10", "program": "our DFT code", "energy_above_hull_meV_per_atom": 0, "magnetic_order": "none"}, "run_times": {"this_property": ["Our DFT code, r²SCAN+rVV10 single point with Bader charges (9 atoms, 144 k-points): 58 s on 4 vCPUs (Intel Xeon)."]}}